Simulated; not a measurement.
{"formula": "Cs4Ti3S14", "space_group": "C2/c", "property": "refractive index and optical absorption", "method": {"name": "r²SCAN+rVV10 by independent particles, moved to HSE06's gap, without excitons, local fields, phonons or spin–orbit coupling", "program": "dft", "known_error": "In our tests on 54 crystals with direct gaps over 1.2 eV, it missed the refractive index measured below the gap by 3% on average, while Abbe numbers were about a quarter too high, and absorption near the edge was often only half the measured."}, "notes": ["The onsets share the error of HSE06's gap. In our tests on 150 semiconductors to which it gave 1 to 4 eV, HSE06 missed the measured gap by 0.3 eV on average, and was up to about 1 eV too narrow in ionic ones.", "The remaining notes are on the crystal's structure and ground state.", "The gap in r²SCAN+rVV10 is typically 20 to 30% too narrow, by our tests."], "structure": {"cell": {"a": 21.277, "b": 8.418, "c": 13.683, "beta": 113.37}, "sites": [["Cs", "8f", 0.0605, 0.2388, 0.1499], ["Cs", "8f", 0.2064, 0.3208, 0.6148], ["Ti", "4e", 0, 0.738, 0.25], ["Ti", "8f", 0.1672, 0.2537, 0.9175], ["S", "8f", 0.0416, 0.3425, 0.614], ["S", "8f", 0.0682, 0.0929, 0.916], ["S", "8f", 0.0844, 0.4745, 0.8702], ["S", "8f", 0.0971, 0.1656, 0.7165], ["S", "8f", 0.1466, 0.0365, 0.4011], ["S", "8f", 0.1725, 0.4917, 0.3435], ["S", "8f", 0.2207, 0.2818, 0.0976]], "relaxed_in": "r²SCAN+rVV10", "starting_structure": "a measured one from the Crystallography Open Database"}, "values": {"refractive_index_at_long_wavelengths": 2.35, "electronic_permittivity": 5.5, "refractive_index_at_589_nm": 2.61, "refractive_index_at_589_nm_by_polarisation": {"at 9° from c": 2.43, "along b": 2.44, "nearly perpendicular to the bc plane": 2.92}, "birefringence_at_long_wavelengths": 0.219, "birefringence_at_589_nm": 0.491, "abbe_number": null, "onset_of_direct_absorption_at_1_per_μm_eV": 2.28, "onset_above_band_gap_eV": 0.0, "onset_of_direct_absorption_at_10_per_μm_eV": 2.36, "direct_absorption_at_589_nm_per_μm": 0, "efficiency_of_an_ideal_solar_cell_0.5_μm_thick_by_direct_absorption_percent": 16.6}, "ground_state": {"method": "r²SCAN+rVV10", "program": "dft", "energy_above_hull_meV_per_atom": 0, "magnetic_order": "none"}, "notes_on_the_results": {"notes": ["Every transition is moved up by 0.80 eV, which makes the least direct gap 2.28 eV, as in HSE06. That is also its band gap.", "The transition across r²SCAN+rVV10's least direct gap, at Γ, is weak: its Kane energy 2|p|²/m is 0.50 eV, as a mean over polarisations. The first transition at that point whose mean Kane energy is 1 eV or more lies 1.85 eV higher. But absorption is strong just above that gap, so the transition across the least direct gap doesn't describe the edge.", "Some polarisation reaches 1 per μm at 2.28 eV, and at 2.59 eV all of them do, a spread of 0.31 eV. The first polarisation lies at 36° from a and the last along b, 90° apart.", "Up to 9 eV, the mean ε₂, smoothed by 0.1 eV, has 5 peaks, of which the lowest in energy and the most prominent are 1.6 at 2.4 eV, 6.0 at 5.0 eV, 5.6 at 5.7 eV and 5.5 at 7.5 eV.", "The mean index doesn't rise from 656 nm to 486, where it is 2.52 and 2.47, so it has no Abbe number.", "Sunlight (AM1.5G) offers 9.3 mA/cm² above the band gap of 2.28 eV, of which a film 500 nm thick on a mirror, with no reflection at its front, absorbs 9.1. With only the radiative loss of a perfect absorber with that gap, a film's efficiency would be 16.6%."]}, "run_times": {"this_property": ["HSE06 single point with band energies (42 atoms, 4 k-points, bands at 3 k-points): 27 s on 32 vCPUs (AMD EPYC).", "r²SCAN+rVV10 single point with independent-particle optics (42 atoms, 20 k-points, 387 bands, k·p interpolation between the k-points): 91 s on 16 vCPUs (AMD EPYC).", "r²SCAN+rVV10 single point with independent-particle optics (42 atoms, 20 k-points, 1 k-point for the optics, 93 empty bands): 64 s on 16 vCPUs (AMD EPYC).", "Together these used 56 vCPU-minutes."]}}